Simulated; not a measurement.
{"formula": "MgTiCo4", "space_group": "F-43m", "property": "surface energy and work function", "of": {"face": "(1 1 1)", "terminations": ["half a plane of Mg, with 3 Co at 1.46 Å beneath it as cut", "half a plane of Mg, with Co at 0.49 Å beneath it as cut"]}, "method": {"name": "r²SCAN on a slab", "program": "dft", "known_error": "In our r²SCAN tests on four faces of Fe and Ni, work functions were 0.25 to 1.0 eV too low, and Fe's mean surface energy matched measurement; other magnets' are untested."}, "notes": ["The slab was started in the crystal's magnetic order, and no other was tried at the face.", "The surface stress is rough: in our test on one face of a metal, it went from 0.8 to 1.9 N/m with the mesh and the thickness.", "The moments are sizes, for each element's outermost atoms, however deep those lie. Each is within a sphere whose radius is about 0.4 of its atom's shortest bond, so a change in that bond at the face changes the value by that alone.", "The cut leaves half of one plane on each side, and a face that ends in a whole plane can have very different values.", "The cut breaks 30.5 Mg–Co (2.79 Å), 15.3 Co–Co (2.39 Å), 15.3 Ti–Co (2.79 Å) and 10.2 Mg–Ti (2.92 Å) bonds per nm², for the two new faces together.", "The slab's two sides differ, so its energy and stress are their means, and any pair of numbers is in the order of the terminations.", "The slab is bare and stoichiometric. A learned potential (PET-OMat) chose its cut and starting positions, from which r²SCAN relaxed it, with its middle held. A reconstruction may have been missed, and no other thickness was tried.", "The remaining notes are on the crystal's structure and ground state.", "r²SCAN puts the magnetic metals Cr, Fe and Co too low in energy beside many of their compounds, so one that has been made can seem unstable, most of all where that element is among its competing phases.", "r²SCAN can give a metal moments that are too large, or that the real one lacks, and can choose the wrong order."], "values": {"mean_surface_energy_J_per_m2": 2.17, "work_function_eV": [3.72, 4.02], "mean_tensile_surface_stress_averaged_over_directions_N_per_m": 2.1, "outer_atoms_move_out_from_slab_middle_A": [{"Mg": -0.04}, {"Mg": 0.12}], "moment_within_spheres_of_topmost_atoms_μB": [{"Co": 1.79, "Ti": 0.92}, {"Co": 1.94, "Ti": 0.97}], "their_moment_within_spheres_in_the_crystal_μB": [{"Co": 1.71, "Ti": 0.82}, {"Co": 1.71, "Ti": 0.82}]}, "structure": {"cell": {"a": 6.738}, "sites": [["Mg", "4a", 0, 0, 0], ["Ti", "4c", 0.25, 0.25, 0.25], ["Co", "16e", 0.6246, 0.6246, 0.6246]], "relaxed_in": "r²SCAN", "starting_structure": "a calculated one from the Alexandria database", "slab": {"atoms": 36, "thickness_A": 11.7, "surface_cell": {"a": 4.76, "b": 8.25, "gamma": 90.0}}}, "ground_state": {"method": "r²SCAN", "program": "dft", "energy_above_hull_meV_per_atom": 26, "magnetic_order": "ferrimagnetic"}, "notes_on_the_results": {"notes": ["Another cut of this face gives 2.17 J/m², as the mean of its two sides."]}, "run_times": {"this_property": ["The learned potential PET-OMat, first guess at the structure, which DFT may not use (6 atoms): 12 s on 4 vCPUs (AMD EPYC).", "The learned potential PET-OMat, screening and relaxations of candidate slabs, 3 runs (at most 96 atoms): from 40 s (1 face) to 1.9 min (7 faces) on 16 vCPUs, summing to 3.4 min.", "r²SCAN relaxation in a fixed cell, 6 runs (spin-polarised, cell with vacuum): from 35 s (18 atoms, 64 k-points, 5 steps) to 11 min (36 atoms, 40 k-points, 7 steps) on 16 vCPUs (Intel Xeon), summing to 25 min.", "r²SCAN single point, 8 runs (spin-polarised): from 31 s (18 atoms, 144 k-points, cell with vacuum) to 3.6 min (30 atoms, 108 k-points, cell with vacuum) on 16 vCPUs, summing to 14 min.", "r²SCAN single point, 3 runs (6 atoms, spin-polarised): from 93 s (2,448 k-points) to 2.9 min (3,024 k-points) on 4 vCPUs (AMD EPYC), summing to 6.0 min.", "Together these used 12 vCPU-hours.", "These runs were for 6 cuts of its faces together."]}}